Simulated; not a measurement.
{"formula": "NiRu2IrAl4", "space_group": "R-3m", "property": "electric field gradients and quadrupole couplings", "method": {"name": "r²SCAN", "program": "our DFT code", "known_error": "These runs use's own PAW data, which differ from the ground state's."}, "notes": ["The gradients are for atoms at rest. Vzz is the tensor's principal value of largest size. A coupling is the size of eQVzz/h, for the isotope's tabulated quadrupole moment Q (Stone, IAEA, INDC(NDS)-0833, 2021). A site's number counts its element's sites in the structure's order.", "Spin–orbit coupling is left out, which can move the gradients at and beside Ir. In our tests it moved some heavy elements' by next to nothing, and Bi's in Bi₂Se₃ by over half.", "At Ni, Ru, Al1 and Al2, a coarser mesh of k-points may change the gradient by up to a quarter, or by 0.04 × 10²¹ V/m² where it is small."], "caution": "Some of these results are doubtful; see the notes after them.", "structure": {"cell": {"a": 4.179, "c": 20.446}, "sites": [["Ni", "3a", 0, 0, 0], ["Ru", "6c", 0, 0, 0.2523], ["Ir", "3b", 0, 0, 0.5], ["Al", "6c", 0, 0, 0.1241], ["Al", "6c", 0, 0, 0.3745]], "relaxed_in": "r²SCAN", "starting_structure": "a calculated one from the Alexandria database"}, "values": {"sites": {"Ni": {"Vzz_1e21_V_per_m2": 0.33, "asymmetry": 0.0, "isotope": "61Ni", "quadrupole_coupling_size_MHz": 1.28, "highest_NQR_line_MHz": 0.639}, "Ru": {"Vzz_1e21_V_per_m2": 0.52, "asymmetry": 0.0, "isotope": "101Ru", "quadrupole_coupling_size_MHz": 5.83, "highest_NQR_line_MHz": 1.75}, "Ir": {"Vzz_1e21_V_per_m2": -0.63, "asymmetry": 0.0, "Vzz_axis": "along c (towards a neighbouring Al)", "isotope": "191Ir", "quadrupole_coupling_size_MHz": 12.3, "highest_NQR_line_MHz": 6.17}, "Al1": {"Vzz_1e21_V_per_m2": 0.67, "asymmetry": 0.0, "isotope": "27Al", "quadrupole_coupling_size_MHz": 2.37, "highest_NQR_line_MHz": 0.712}, "Al2": {"Vzz_1e21_V_per_m2": -0.73, "asymmetry": 0.0, "isotope": "27Al", "quadrupole_coupling_size_MHz": 2.57, "highest_NQR_line_MHz": 0.772}}}, "ground_state": {"method": "r²SCAN", "program": "our DFT code", "energy_above_hull_meV_per_atom": 7, "magnetic_order": "none"}, "notes_on_the_results": {"notes": ["At Ir, a coarser mesh of k-points changes the gradient by 17%.", "By Löwdin's projections in our DFT code, Ir's d orbitals hold 8.19 electrons, and dxy + dx²−y² − (dxz + dyz)/2 − dz² is 0.00, with z along the axis of Vzz. These counts move charge from anions to cations, so they compare only between sites with like neighbours, and to about 0.03 electron. A positive imbalance makes Vzz more positive, but uneven p orbitals, which aren't counted, often outweigh it.", "The gradient at Ir is less sure than the known error says.", "The gradient at Ni is less sure than the known error says. In our repeats of gradients over 0.3 × 10²¹ V/m² that passed our other checks, our DFT code's and VASP's sizes differed by over a quarter at 17 of 48 sites of Ni, against 4% of the sites of most other elements."]}, "run_times": {"this_property": ["Our DFT code, r²SCAN single point with electric field gradients (8 atoms, 4,000 k-points): 77 s on 4 vCPUs (Intel Xeon).", "Our DFT code, r²SCAN single point with electric field gradients on a coarser k-mesh as a check (8 atoms, 2,048 k-points): 21 s on 4 vCPUs (Intel Xeon).", "Our DFT code, r²SCAN single point (8 atoms, 864 k-points): 19 s on 4 vCPUs (AMD EPYC).", "Together these used 7.8 vCPU-minutes."]}}